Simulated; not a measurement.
{"formula": "BaAg2Zn", "space_group": "R-3m", "property": "plasma frequency and Fermi velocity", "method": {"name": "r²SCAN", "program": "The DFT code and BoltzTraP2 26.3.1", "known_error": "In our tests on 28 metals, its plasma frequencies missed the measured ones by 13% in the median and were mostly too high, most of all in the magnets Fe and FeSn, at 1.7 and 2.6 times the measured."}, "notes": ["BoltzTraP2 interpolated the bands from 208 irreducible k-points. The sums over the Fermi surface are at 300 K, without spin–orbit coupling. The plasma frequency is Drude's, unscreened. All electrons are taken to have one mean free path λ, which isn't calculated. Correlations that make electrons heavier are left out."], "values": {"plasma_frequency_eV": 5.0, "rms_fermi_velocity_1e5_m_per_s": 7.14, "resistivity_times_mean_free_path_1e-16_ohm_m2": 15.7, "lowest_plasma_frequency_eV": 3.04, "highest_plasma_frequency_eV": 5.73, "resistivity_times_mean_free_path_along_best_axis_1e-16_ohm_m2": 12.7, "resistivity_times_mean_free_path_along_worst_axis_1e-16_ohm_m2": 29.2}, "structure": {"cell": {"a": 4.637, "c": 16.99}, "sites": [["Ba", "3a", 0, 0, 0], ["Ag", "6c", 0, 0, 0.1965], ["Zn", "3b", 0, 0, 0.5]], "relaxed_in": "r²SCAN", "starting_structure": "a calculated one from the Open Quantum Materials Database"}, "ground_state": {"method": "r²SCAN", "program": "dft", "energy_above_hull_meV_per_atom": 45, "magnetic_order": "none"}, "notes_on_the_results": {"notes": ["The plasma frequency is 5.73 eV in the ab plane and 3.04 along c, with a root mean square of 5.00. On their own k-mesh, these sums have 0.49 states per eV and atom at the Fermi level.", "The resistivity times λ is 12.7 × 10⁻¹⁶ Ω m² in the ab plane and 29.2 along c, with a harmonic mean of 15.7."]}, "run_times": {"this_property": ["r²SCAN single point with band energies, 3 runs (4 atoms, 500 k-points): from 11 s (bands at 80 k-points) to 17 s (bands at 320 k-points) on 4 vCPUs, summing to 40 s.", "BoltzTraP2, band interpolation and Boltzmann transport, 2 runs (4 atoms, 4 bands): 10 s (208 irreducible k-points) and 11 s (80 irreducible k-points) on 4 vCPUs (AMD EPYC).", "Together these used 4.1 vCPU-minutes."]}}